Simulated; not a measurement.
{"formula": "EuICl", "space_group": "Pnma", "property": "Bader charges", "method": {"name": "r²SCAN+rVV10, with Bader's analysis of the density", "program": "our DFT code", "known_error": "In our tests on over 100 crystals, our DFT code's and VASP's mean charges of an element differed by 0.01 e in the median, and by about 0.3 e at most, in perchlorates, where our DFT code's match a calculation with all the electrons."}, "notes": ["A Bader charge is not an oxidation state: in a salt it's usually smaller, and in an alloy it also counts how the atoms share the space.", "Our own script averages the atoms' charges, and gives any maximum of the density on a bond between two like atoms of a non-metal or metalloid to those atoms.", "The values leave out spin–orbit coupling.", "The remaining notes are on the crystal's structure and ground state.", "r²SCAN can make the volume of a compound of divalent Eu 5% too small.", "r²SCAN puts europium's filled 4f states too high, so the real gap may be much wider than r²SCAN's.", "With spin–orbit coupling a gap in r²SCAN+rVV10 is usually too narrow, so it needn't be nearer the real one than the gap without.", "r²SCAN+rVV10 can choose the wrong magnetic order, or give one to a crystal that really has none."], "values": {"mean_charges_e": {"Eu": 1.54, "I": -0.72, "Cl": -0.82}, "mean_basin_volumes_Å3": {"Eu": 20.6, "I": 41.1, "Cl": 26.8}}, "structure": {"cell": {"a": 8.128, "b": 4.646, "c": 9.375}, "sites": [["Eu", "4c", 0.2165, 0.25, 0.1227], ["I", "4c", 0.4741, 0.25, 0.8312], ["Cl", "4c", 0.3566, 0.25, 0.4359]], "relaxed_in": "r²SCAN+rVV10", "starting_structure": "a calculated one from the Materials Project"}, "ground_state": {"method": "r²SCAN+rVV10", "program": "our DFT code", "energy_above_hull_meV_per_atom": 0, "magnetic_order": "ferromagnetic"}, "run_times": {"this_property": ["Our DFT code, r²SCAN+rVV10 single point with Bader charges (12 atoms, 112 k-points, spin-polarised): 82 s on 16 vCPUs (Intel Xeon)."]}}